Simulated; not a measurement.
{"formula": "CaMn3Cl8", "space_group": "R-3m", "property": "band gap", "method": {"name": "HSE06, without phonons or spin–orbit coupling", "program": "dft"}, "notes": ["Whether the gap is direct is judged in the zone of the magnetic cell, which is twice as large as the crystal's primitive cell and folds its bands.", "Excitations within a partly filled d shell can absorb light far below this gap.", "The remaining notes are on the crystal's structure and ground state.", "r²SCAN+U+rVV10 can choose the wrong magnetic order, or give one to a crystal that really has none."], "caution": "The crystal's structure or ground state is in some doubt; see the notes after the results.", "structure": {"cell": {"a": 7.57, "c": 17.396}, "sites": [["Ca", "3a", 0, 0, 0], ["Mn", "9e", 0.5, 0, 0], ["Cl", "6c", 0, 0, 0.2538], ["Cl", "18h", 0.1576, 0.8424, 0.5862]], "relaxed_in": "r²SCAN+U+rVV10 (U = 1.7 eV on Mn)", "starting_structure": "a calculated one from the Alexandria database"}, "values": {"band_gap_eV": 4.92, "gap_type": "direct", "least_direct_gap_eV": 4.92, "sizes_of_the_largest_moments_within_atomic_spheres_μB": {"Mn": 4.51}}, "ground_state": {"method": "r²SCAN+U+rVV10", "program": "dft", "energy_above_hull_meV_per_atom": 20, "band_gap_eV": 4.14, "magnetic_order": "antiferromagnetic", "kind_of_order_is_decided_in_this_method": false}, "notes_on_the_results": {"notes": ["The remaining notes are on the crystal's structure and ground state.", "The crystal's relaxation began in space group C2/m with 12 atoms in the primitive cell, and ended within 0.03 Å of the higher symmetry of space group R-3m.", "The magnetic order is undecided, since the lowest states are too close to rank with confidence.", "The gap depends on the order: in r²SCAN+U+rVV10 and on the same k-points, another state, with a net moment of 15.0 μB per formula unit, has a gap that is 0.19 eV narrower."], "on_the_method": {"known_error": "We have no test on such salts of divalent manganese, and in our tests on ten ionic halides without moments, to which it gave 4 to 6 eV, HSE06 was 1.1 to 2.6 eV narrower than the measured band gap."}}, "run_times": {"this_property": ["HSE06 single point with band energies (24 atoms, 16 k-points, bands at 2 k-points, spin-polarised): 43 s on 16 vCPUs (AMD EPYC)."]}}